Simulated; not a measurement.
{"material": "amorphous La₄₉Hf₂₆Ba₂₅ oxynitride with 13% N", "nominal_atomic_percent": {"Ba": 10.36, "Hf": 10.77, "La": 20.31, "N": 7.61, "O": 50.95}, "how_its_cells_were_made": "The learned potential PET-MAD-S 1.6 cooled 6 melts of about 99 atoms (starting temperature 4400 to 4500 K) at 96 to 99 K/ps, with its pressure corrected to DFT's, to 45% of their starting temperature, and then to 300 K in a few ps. VASP, in r²SCAN+rVV10 without spin, then relaxed each glass's atoms and volume at 0 K. Springs kept the hot anions from pairing. So fast a quench leaves more disorder than a real glass has, and the composition may really crystallise or unmix.", "cell": "Number 3 of 6. One cell's values scatter about the glass's.", "atoms_in_the_cell": {"Ba": 10, "Hf": 11, "La": 20, "N": 8, "O": 50}, "structure": {"method": "A learned potential's quench, last relaxed in r²SCAN+rVV10 by our DFT code.", "cubic_cell_side_angstrom": 11.95, "positions_angstrom": {"Ba": [[9.75, 1.01, 6.46], [5.93, 10.26, 1.53], [8.47, 10.04, 4.57], [11.48, 7.17, 3.27], [6.0, 9.34, 7.79], [2.63, 4.4, 9.06], [4.81, 7.55, 10.98], [1.88, 1.56, 6.55], [10.32, 10.21, 9.75], [11.7, 1.66, 11.23]], "Hf": [[8.9, 3.47, 0.89], [11.64, 9.91, 6.52], [2.81, 7.68, 2.46], [9.37, 7.13, 6.58], [0.57, 10.74, 3.68], [0.04, 6.82, 8.46], [4.81, 11.88, 9.78], [3.37, 1.51, 3.31], [8.28, 7.19, 9.62], [11.79, 4.67, 6.03], [6.53, 1.81, 3.74]], "La": [[6.04, 5.37, 7.04], [11.46, 5.44, 11.47], [0.95, 8.32, 11.8], [9.64, 3.83, 8.7], [5.94, 7.58, 4.15], [0.1, 2.17, 3.35], [8.74, 4.66, 4.22], [6.15, 4.19, 10.28], [2.16, 10.42, 8.81], [2.3, 7.61, 6.21], [5.71, 1.78, 7.21], [2.14, 11.37, 0.85], [6.07, 4.88, 1.89], [3.59, 4.76, 4.72], [7.88, 1.1, 10.33], [9.52, 11.78, 1.78], [3.96, 10.65, 5.06], [2.51, 4.31, 1.26], [4.88, 1.81, 0.39], [8.52, 7.67, 0.89]], "N": [[4.87, 2.88, 2.74], [10.87, 11.1, 4.79], [0.68, 8.73, 8.01], [10.23, 6.85, 9.35], [7.64, 7.11, 7.71], [1.96, 0.16, 4.22], [9.96, 3.74, 11.1], [7.15, 2.82, 0.09]], "O": [[5.21, 2.05, 9.78], [9.54, 11.94, 11.51], [4.51, 6.73, 5.86], [9.77, 9.17, 6.86], [8.63, 9.63, 2.06], [7.26, 3.56, 8.3], [11.57, 2.64, 5.87], [3.22, 0.39, 11.01], [0.21, 11.5, 7.58], [7.32, 0.18, 2.97], [9.79, 1.54, 8.91], [8.85, 5.33, 1.74], [10.3, 2.24, 1.73], [0.78, 10.49, 10.93], [4.04, 8.9, 3.48], [11.84, 4.68, 8.21], [1.42, 6.39, 1.3], [4.43, 4.37, 0.01], [4.03, 6.02, 2.54], [1.94, 6.79, 4.07], [3.45, 9.49, 6.95], [6.09, 9.69, 5.28], [7.76, 3.13, 2.82], [7.33, 6.16, 11.03], [8.75, 7.23, 4.71], [1.16, 9.2, 2.32], [6.4, 7.44, 1.81], [10.84, 7.57, 0.59], [2.06, 1.88, 1.66], [1.05, 9.34, 5.14], [4.37, 9.89, 9.77], [4.81, 1.01, 4.84], [11.26, 4.65, 4.05], [1.18, 3.86, 11.4], [11.48, 6.8, 6.35], [6.43, 5.25, 4.4], [3.18, 8.65, 0.62], [6.59, 11.87, 8.59], [8.1, 8.91, 10.48], [6.05, 11.88, 11.46], [2.16, 3.04, 4.08], [3.74, 0.3, 7.98], [9.59, 5.0, 6.44], [11.91, 11.83, 2.01], [7.45, 2.11, 5.48], [1.27, 6.57, 10.03], [4.81, 5.8, 9.03], [4.39, 3.62, 6.74], [4.12, 0.06, 2.03], [1.79, 5.05, 6.38]]}}, "density": {"method": "The volume that VASP's r²SCAN+rVV10 gave after the learned potential's quench.", "known_error": "It was 4% from the measured density (root mean square) in 45 oxide glasses and dense films.", "g_per_cm3": 6.84}, "thermal_conductivity": {"method": "Calculated by the harmonic theory of Allen and Feldman, in r²SCAN+rVV10 without spin, by our plane-wave PAW DFT code. That relaxed the cell's atoms again at its volume, to 0.003 eV/Å, and found its force constants by perturbation theory, at 500 eV and Γ. They were interpolated to 4×4×4 wavevectors, with the long-ranged forces of the Born charges. A mode's diffusivity sums its couplings to the others by the heat flux, and we gave that sum's delta function a Gaussian's standard deviation of 0.78 meV, which is four spacings of the lower half of the modes. The modes have Bose–Einstein statistics, and the structure is frozen at every temperature. Anharmonicity, the long free paths of sound waves, any electrons' heat and a film's interfaces are left out.", "known_error": "It usually reads low, and it failed its check on films. For about 55 bulk oxide glasses at room temperature, it gave a median 0.8 of the measured value, and 0.65 to 1.1 for eight in ten. About a quarter of those were measured as diffusivities, which we multiplied by our own heat capacities. For 19 oxide and nitride films the median was 0.8 too, but that range was 0.5 to 1.6, and it predicted the changes between one laboratory's films no better than assuming none. In–Zn and In–Ga–Zn oxides read 0.45 to 0.75, and no oxide of Hf or Zr could be checked. Other temperatures are nearly unchecked, and the cold values can be much lower still, as Si₃N₄'s was at 100 K.", "cautions": ["Some of these results are doubtful; see the notes after them."], "at_300_k_w_per_m_k": 0.669, "along_x_y_and_z_at_300_k_w_per_m_k": [0.68, 0.645, 0.681], "by_temperature_w_per_m_k": {"100 K": 0.4, "150 K": 0.514, "200 K": 0.588, "250 K": 0.637, "300 K": 0.669, "400 K": 0.706, "500 K": 0.726, "600 K": 0.738}, "notes_on_the_results": {"cautions": ["In this cell, some interpolated modes away from Γ are imaginary, and are left out."]}}, "dielectric_response": {"method": "Perturbation theory in r²SCAN+rVV10 by our DFT code, on a shifted 2×2×2 mesh, with the ions' part from the harmonic modes at Γ. One soft mode can dominate that part in a cell.", "known_error": "These weren't themselves checked against measurements. In 356 oxide cells both constants were a median 2% above those of a method in VASP, whose static constant erred by about 25% against measured oxides. That one was 1.6 to 1.8 times too high for five of nine films with much La or Zr, and only 0.4 to 0.6 of the four highest measured constants, those of Nb₂O₅, SrTa₂O₆, LaLuO₃ and a bismuth borate.", "electronic_dielectric_constant": 4.44, "static_dielectric_constant": 24.8, "mean_born_charges_e": {"Ba": 2.76, "Hf": 4.27, "La": 4.07, "N": -3.15, "O": -2.62}}, "run_times": ["r²SCAN+rVV10 relaxation, perturbation theory with a field and Allen–Feldman sums in our DFT code (99 atoms): 943 s on 16 vCPUs (AMD EPYC)."]}